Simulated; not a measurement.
{"formula": "CaMn2O4", "space_group": "Cmcm", "property": "band gap", "method": {"name": "HSE06, without phonons or spin–orbit coupling", "program": "dft", "known_error": "In our tests on 44 magnetic insulators of 3d metals, HSE06 missed the measured gap, mostly an edge of absorption, by 0.7 eV on average, and was usually too wide."}, "notes": ["Whether the gap is direct is judged in the zone of the magnetic cell, which is twice as large as the crystal's primitive cell and folds its bands.", "HSE06 can hold up moments and open a false gap in a compound that is really a metal, as many with one d electron or a mixed valence are.", "The remaining notes are on the crystal's structure and ground state.", "r²SCAN+U can choose the wrong magnetic order, or give one to a crystal that really has none."], "values": {"band_gap_eV": 1.63, "gap_type": "direct", "least_direct_gap_eV": 1.63, "sizes_of_the_largest_moments_within_atomic_spheres_μB": {"Mn": 3.3, "O": 0.11}}, "measured": ["Measured on CaMn2O4 (orthorhombic, Pbcm): ordered moment 3.6 μB (for Mn, 4.2 K)."], "structure": {"cell": {"a": 3.11, "b": 9.983, "c": 9.628}, "sites": [["Ca", "4c", 0, 0.1007, 0.25], ["Mn", "8f", 0, 0.3618, 0.0677], ["O", "4a", 0, 0, 0], ["O", "4c", 0, 0.4319, 0.25], ["O", "8f", 0, 0.2768, 0.6067]], "relaxed_in": "r²SCAN+U (U = 1.7 eV on Mn)", "starting_structure": "a calculated one from the Materials Project"}, "ground_state": {"method": "r²SCAN+U", "program": "dft", "energy_above_hull_meV_per_atom": 47, "band_gap_eV": 0.31, "magnetic_order": "antiferromagnetic"}, "notes_on_the_results": {"notes": ["The remaining notes are on the crystal's structure and ground state.", "The crystal lies 47 meV per atom above another structure of this formula, a measured one (COD 9012372) in space group Pbcm."]}, "run_times": {"this_property": ["HSE06 single point (28 atoms, 32 k-points, spin-polarised): 33 s on 16 vCPUs (AMD EPYC)."]}}